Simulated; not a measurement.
{"step": "Al(C2H5)2Br* → Al(C2H5)2* + Br*", "face": "Al₃Ti(110)", "about": "Part of a network of reactions for the thermal atomic layer deposition of Al3Ti on itself. The slab was cut from the crystal at rev-vdW-DF2's lattice (a = 3.833, c = 8.610 Å), and is 8.1 Å thick, with its lowest 57% of atoms held and Al outermost. In rev-vdW-DF2 it had the lowest surface energy of 23 endings of 9 low-index faces that aren't polar, each in its smallest cell, at chemical potentials midway between those of the film's equilibria with its two neighbouring solids. In rev-vdW-DF2's tests of this slab with Cl, CO and an adatom, a finer k-mesh than the energies' moved an energy of adsorption by up to 0.03 eV (1.9%), a wider cell (where the site was the same) by 0.007 eV (0.5%), and more held layers by 0.07 eV (4.5%), where the percentages are of those energies' mean size.", "method": "Plane-wave PAW DFT in our DFT code. rev-vdW-DF2 made the structures and vibrations, from starts that learned potentials proposed, and r²SCAN+rVV10, optB88-vdW and RPBE are single points on those structures. optB88-vdW is close kin to rev-vdW-DF2, so their agreement shows little, and RPBE has no dispersion, so it binds large fragments too weakly. A star marks what is adsorbed. Each fragment is alone in its cell on a clean face, where a film that grows is crowded and rough. Energies are electronic, with no zero-point energy unless they say so. The slab is Al66Ti18, with its lowest 48 atoms held, in a cell of 1.40 nm² by 27.5 Å, with a dipole correction. Its k-mesh is 2×2 shifted for structures and 3×3 shifted for energies, which are extrapolated from a Gaussian smearing of 0.2 eV. Each energy had a search for lower electronic states. rev-vdW-DF2's also tested for a magnet, and the other methods have spin only where it found one. Wavenumbers are with the slab held still, so by the reduced mass the stretch of a bond to one of its atoms is too low, by up to about half where that atom is much the lighter. Reactants and products are each at their lowest found, and apart, from runs that aren't among those timed here. Free molecules and solids were relaxed in rev-vdW-DF2 too, in cells and meshes of their own, and each method has one cutoff for them and the slab. Atoms count as bonded within 1.22 times the sum of their covalent radii plus 0.1 Å, and hollows of different stacking aren't told apart.", "search": "The learned potential PET-MAD began 18 scans and 40 guesses with the bonds half made, and refined the lowest, which it also tried at 24 other places. Another learned potential climbed from 32 copies of the lowest tops. DFT tried 5 of the lowest paths, and a lower one may exist. Moves between sites and conformers are taken to be faster than the step. One calculator jumped between all these structures, which is the likely cause of any warning on its trajectory's energy.", "known_errors": ["Against 15 barriers of small molecules on Ru, Rh, Ir and NiAl, derived from measurements (three are those of functionals that match molecular beams, one of them RPBE), the mean absolute error was 0.41 eV (46% of the mean size) in rev-vdW-DF2, 0.50 (55%) in r²SCAN+rVV10, 0.35 (39%) in optB88-vdW and 0.16 (18%) in RPBE. On average rev-vdW-DF2 put the 7 from the gas 0.56 eV (77%) too low, the 5 splittings on the surface 0.29 eV (31%) too low and the 3 recombinations 0.28 eV (22%) too high. In rev-vdW-DF2, 29 differences between them of over 0.2 eV (0.87 on average) were 58% off, and 86% had the right sign. So rev-vdW-DF2 missed our pass mark (0.2 eV and 25%, with differences under 50% off and 85% right in sign). RPBE met it. Trends between faces are barely tested. No measured case had a halogen, a precursor or a large ligand, or was on Mo or a silicide.", "In all 26 whole reactions that were checked against tabulated enthalpies (of metal halides, carbonyls and RuO₄), all four methods put the way from the gaseous precursor to the film too far uphill, by a mean 1.6 to 1.9 eV a molecule (47% to 57% of the mean size). Their spread doesn't show this error, and how it's shared among the steps is unknown.", "A random 162 steps were searched again on PET-MAD alone, about three times as hard and from another seed. In rev-vdW-DF2 its top was over 0.1 eV lower (about 14% of a typical barrier) in 24, and that much higher in 11. Only 10 of the lower ones were converged saddles that lead to the products, and those were at most 0.5 eV lower.", "As a test of the program alone, VASP made r²SCAN+rVV10 single points on the same structures for 1099 steps of smaller fragments without spin. Its barriers differed from our DFT code's by a mean 0.004 eV (0.6% of their mean size), and by at most 0.03."], "outcome": "On the lowest proposed path DFT couldn't converge this step's saddle, so the barrier is only an estimate, which may be too high or too low. The top is no stationary point: DFT relaxed it with its reacting coordinates held where PET-MAD's path was highest, and with springs on any other bond within the adsorbate that was about to part. ", "in_rev-vdW-DF2": {"apart": {"Al(C2H5)2*": "Al to 4 Al and 1 Ti", "Br*": "Br to 2 Al"}, "at_the_top": {"bonds_to_the_slab_Å": {"Al1–Al(s)": [2.64, 2.93, 2.96], "Al1–Ti(s)": [2.69], "Br2–Al(s)": [2.54, 2.82], "C10–Al(s)": [2.13]}, "own_bonds_Å": {"Al1–C3": 1.99, "C3–C6": 1.54, "Al1–C10": 2.41, "C10–C13": 1.53}, "bader_charge_e": -1.26, "bader_charges_e": {"Al1": 1.03, "Br2": -0.77, "C3": -0.65, "C6": 0.02, "C10": -0.8, "C13": 0.03}, "work_function_eV": {"clean": 4.3, "with_it": 4.25}, "d_band_centre_of_the_bonded_atoms_when_clean_eV": 1.23, "largest_move_of_a_slab_atom_Å": 0.2, "wavenumbers_cm-1": "21i 23 36 71 78 85 102 114 132 140 178 190 206 227 261 281 361 516 580 619 877 898 930 937 971 980 1160 1166 1200 1206 1360 1363 1372 1393 1428 1432 1442 1450 2847 2904 2907 2909 2919 2946 2962 2964 2966 3005", "structure_Å": "Al1 0.00 0.00 1.40; Br2 2.21 -2.06 2.29; C3 -0.87 -0.55 3.10; H4 -0.97 -1.65 3.08; H5 -0.21 -0.32 3.95; C6 -2.25 0.10 3.30; H7 -2.73 -0.24 4.23; H8 -2.19 1.20 3.35; H9 -2.94 -0.14 2.47; C10 1.01 1.99 2.31; H11 0.06 1.84 2.85; H12 0.99 3.10 2.15; C13 2.20 1.65 3.21; H14 2.22 0.59 3.48; H15 3.16 1.87 2.71; H16 2.18 2.24 4.14; Ti(s) -0.23 -0.20 -1.27; Al(s) 1.20 2.01 0.18; Al(s) -1.61 1.95 -0.08; Al(s) 1.12 -2.37 0.02; Al(s) 3.87 -2.34 0.02"}}, "notes": ["Al(C2H5)2Br* has no energy, as it relaxed to Al(C2H5)Br* + C2H5*.", "No barrier was sought between the gas and its adsorbed state."], "run_times": ["a search for a fragment's poses with the learned potential PET-MAD (100 atoms): 770 s on 16 vCPUs (AMD EPYC).", "a search for a step's saddles with the learned potential PET-MAD (100 atoms): 860 s on 16 vCPUs (Intel Xeon).", "rev-vdW-DF2 search for a saddle and its ends in our DFT code, with the learned potential PET-MAD choosing the steps, 2 runs (100 atoms): 1,047 to 1,075 s each on 16 vCPUs (AMD EPYC).", "rev-vdW-DF2 relaxation of a slab in our DFT code (84 atoms): 22 s on 16 vCPUs (AMD EPYC).", "rev-vdW-DF2 single point on a slab in our DFT code, with a search for lower electronic states, 3 runs (84 to 100 atoms): 15 to 220 s each on 16 vCPUs (AMD EPYC).", "r²SCAN+rVV10 single point on a slab in our DFT code, with a search for lower electronic states, 2 runs (84 to 100 atoms): 85 to 137 s each on 16 vCPUs (AMD EPYC).", "optB88-vdW single point on a slab in our DFT code, with a search for lower electronic states, 2 runs (84 to 100 atoms): 29 to 70 s each on 16 vCPUs (AMD EPYC, Intel Xeon).", "RPBE single point on a slab in our DFT code, with a search for lower electronic states, 2 runs (84 to 100 atoms): 21 to 115 s each on 16 vCPUs (AMD EPYC, Intel Xeon).", "searches for saddles and their ends with a learned potential, and not DFT (100 atoms): 27 s on one shared H100.", "rev-vdW-DF2 force constants of an adsorbate by finite differences in our DFT code, 3 runs (100 atoms): 455 to 1,746 s each on 16 vCPUs (AMD EPYC, Intel Xeon)."]}